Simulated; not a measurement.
{"formula": "La2Ni4ZnP3", "space_group": "P-4m2", "property": "electric field gradients and quadrupole couplings", "method": {"name": "r²SCAN", "program": "our DFT code", "known_error": "In our tests on 74 crystals, 83 quadrupole couplings of various elements lay typically 10% from the measured ones, and within 25% four times in five, though small ones can be far off."}, "notes": ["The gradients are for atoms at rest. Vzz is the tensor's principal value of largest size. A coupling is the size of eQVzz/h, for the isotope's tabulated quadrupole moment Q (Stone, IAEA, INDC(NDS)-0833, 2021). A site's number counts its element's sites in the structure's order."], "caution": "Some of these results are doubtful; see the notes after them.", "structure": {"cell": {"a": 4.062, "c": 9.433}, "sites": [["La", "2g", 0, 0.5, 0.2438], ["Ni", "1a", 0, 0, 0], ["Ni", "1b", 0.5, 0.5, 0], ["Ni", "2g", 0, 0.5, 0.6258], ["Zn", "1c", 0.5, 0.5, 0.5], ["P", "1d", 0, 0, 0.5], ["P", "2g", 0, 0.5, 0.8733]], "relaxed_in": "r²SCAN", "starting_structure": "a calculated one from the Alexandria database"}, "values": {"sites": {"La": {"Vzz_1e21_V_per_m2": 3.33, "asymmetry": 0.36, "Vzz_axis": "along c", "isotope": "139La", "quadrupole_coupling_size_MHz": 16.6, "highest_NQR_line_MHz": 3.5}, "Ni1": {"Vzz_1e21_V_per_m2": 2.05, "asymmetry": 0.0, "isotope": "61Ni", "quadrupole_coupling_size_MHz": 8.02, "highest_NQR_line_MHz": 4.01}, "Ni2": {"Vzz_1e21_V_per_m2": 0.29, "asymmetry": 0.0, "isotope": "61Ni", "quadrupole_coupling_size_MHz": 1.14, "highest_NQR_line_MHz": 0.568}, "Ni3": {"Vzz_1e21_V_per_m2": 3.65, "asymmetry": 0.6, "isotope": "61Ni", "quadrupole_coupling_size_MHz": 14.3, "highest_NQR_line_MHz": 7.56}, "Zn": {"Vzz_1e21_V_per_m2": 0.01}, "P1": {"Vzz_1e21_V_per_m2": -3.81, "asymmetry": 0.0}, "P2": {"Vzz_1e21_V_per_m2": 1.47, "asymmetry": 0.55}}}, "ground_state": {"method": "r²SCAN", "program": "our DFT code", "energy_above_hull_meV_per_atom": 58, "magnetic_order": "none"}, "notes_on_the_results": {"notes": ["The gradient at Ni1, Ni2 and Ni3 is less sure than the known error says. In our repeats of gradients over 0.3 × 10²¹ V/m² that passed our other checks, our DFT code's and VASP's sizes differed by over a quarter at 17 of 48 sites of Ni and 12 of 44 of Ir, against 4% of all others.", "At Ni1, Ni2, Ni3, Zn, P1 and P2, a coarser mesh of k-points may change the gradient by up to a quarter, or by 0.04 × 10²¹ V/m² where it is small.", "At Zn the asymmetry comes out as 0.00, and 67Zn's coupling and highest NQR line as 0.037 and 0.011 MHz. Only Vzz is given as a value, and it shows only that the gradient is near zero, since in a metal so small a one may be mostly the k-mesh's noise."]}, "run_times": {"this_property": ["Our DFT code, r²SCAN single point with electric field gradients (10 atoms, 2,352 k-points): 41 s on 16 vCPUs (AMD EPYC).", "Our DFT code, r²SCAN single point with electric field gradients (10 atoms, 1,210 k-points): 66 s on 4 vCPUs (AMD EPYC).", "Together these used 15 vCPU-minutes."]}}